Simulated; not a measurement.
{"formula": "CmSiS3", "space_group": "P2_1/c", "property": "electric field gradients and quadrupole couplings", "method": {"name": "r²SCAN", "program": "dft", "known_error": "In our tests on 74 crystals, none a known magnet or with a U, 83 quadrupole couplings lay typically 10% from the measured ones, but small ones can be far off, and in four salts with nearly degenerate d orbitals Fe's Mössbauer splittings were mostly 1.6 to 3 times too large."}, "notes": ["The gradients are for atoms at rest. Vzz is the tensor's principal value of largest size. A coupling is the size of eQVzz/h, for the isotope's tabulated quadrupole moment Q (Stone, IAEA, INDC(NDS)-0833, 2021). A site's number counts its element's sites in the structure's order.", "Spin–orbit coupling is left out, which can move the gradients at and beside Cm. In our tests it moved some heavy elements' by next to nothing, and Bi's in Bi₂Se₃ by over half.", "The gradients are those of the magnetic state, whose order, uneven filling of the orbitals or slight distortion can give a site a gradient or an asymmetry that the structure's symmetry forbids. Where it makes a site's atoms differ, the largest is given. An NQR line leaves out the hyperfine field of that order, which would split it.", "The remaining notes are on the crystal's structure and ground state.", "Nearly all the compounds of Cm from which the hull is built are copies of like elements' compounds, so a missing competing phase is likelier than usual.", "The gap in r²SCAN is typically 20 to 30% too narrow, by our tests.", "With spin–orbit coupling a gap in r²SCAN is usually too narrow, so it needn't be nearer the real one than the gap without.", "r²SCAN can choose the wrong magnetic order, or give one to a crystal that really has none."], "caution": "The crystal's structure or ground state is in some doubt; see the notes after the results.", "values": {"sites": {"Cm": {"Vzz_1e21_V_per_m2": null}, "Si": {"Vzz_1e21_V_per_m2": -3.43, "asymmetry": 0.37}, "S1": {"Vzz_1e21_V_per_m2": 8.32, "asymmetry": 0.33, "Vzz_axis": "towards a neighbouring Si", "isotope": "33S", "quadrupole_coupling_size_MHz": 14.0, "highest_NQR_line_MHz": 7.11}, "S2": {"Vzz_1e21_V_per_m2": 7.62, "asymmetry": 0.53, "Vzz_axis": "towards a neighbouring Si", "isotope": "33S", "quadrupole_coupling_size_MHz": 12.8, "highest_NQR_line_MHz": 6.68}, "S3": {"Vzz_1e21_V_per_m2": 9.06, "asymmetry": 0.6, "Vzz_axis": "towards a neighbouring Si", "isotope": "33S", "quadrupole_coupling_size_MHz": 15.2, "highest_NQR_line_MHz": 8.05}}}, "structure": {"cell": {"a": 6.568, "b": 7.37, "c": 10.994, "beta": 123.88}, "sites": [["Cm", "4e", 0.2124, 0.1262, 0.253], ["Si", "4e", 0.147, 0.6045, 0.0677], ["S", "4e", 0.0665, 0.1802, 0.9282], ["S", "4e", 0.2871, 0.6868, 0.9434], ["S", "4e", 0.4124, 0.0175, 0.7689]], "relaxed_in": "r²SCAN", "starting_structure": "a guess, made by putting other elements into another crystal's structure, with its cell estimated from like compounds, by learned potentials and a fit to DFT's volumes"}, "ground_state": {"method": "r²SCAN", "program": "dft", "energy_above_hull_meV_per_atom": 20, "magnetic_order": "ferromagnetic", "kind_of_order_is_decided_in_this_method": false}, "notes_on_the_results": {"notes": ["In 10²¹ V/m², Vzz comes out as −18.5 (asymmetry 0.61) at Cm. That isn't given as a value, since the f shell may be partly filled, and this calculation can't be relied on for which of its orbitals are filled.", "By Löwdin's projections, S1's p orbital along the axis of Vzz holds 1.37 electrons, and the two across it 1.64 each on average; S2's p orbital along the axis of Vzz holds 1.37 electrons, and the two across it 1.63 each on average; S3's p orbital along the axis of Vzz holds 1.36 electrons, and the two across it 1.64 each on average. These counts move charge from anions to cations, so they compare only between sites with like neighbours, and to about 0.03 electron. In our tests such counts followed large changes of a gradient, but not always those of about 10%.", "The remaining notes are on the crystal's structure and ground state.", "The magnetic order is undecided, since the lowest states are too close to rank with confidence.", "The gap depends on the order: in r²SCAN and on the same k-points, another state, with opposed spins and no net moment, has a gap that is 0.12 eV wider."]}, "run_times": {"this_property": ["r²SCAN single point with electric field gradients (20 atoms, 96 k-points, spin-polarised): 89 s on 16 vCPUs (Intel Xeon).", "r²SCAN single point (20 atoms, 96 k-points, spin-polarised): 93 s on 16 vCPUs (Intel Xeon).", "Together these used 49 vCPU-minutes."]}}